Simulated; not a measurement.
{"material": "amorphous SiO₂/largely crystalline HfO₂ with an oxide layer of Ge", "family": "dipole layers between amorphous silica and largely crystalline hafnia", "design": {"dopant": "Ge", "codopant": null, "share": 50}, "added_cations_1e14_per_cm2": {"Ge": 7.26}, "method": "Learned potentials made this structure. NEP89 quenched the two films, and PET-MAD relaxed them, and then, with every mass set to 25 u, melted the middle of the stack at 5000 K, held it at 3200 K for 4.5 ps, cooled it to 1400 K in 9 ps and then to 100 K, and relaxed it. r²SCAN at 500 eV (PAW, Γ point, dipole correction) then relaxed it for up to 12 steps, towards 0.12 eV/Å. Atoms tagged 0 stayed where the potentials put them, and those tagged 2 moved as one body. The undoped stacks' and crystalline oxides' values were calculated beforehand in the DFT code, with the same PAW files. A threshold shift is the vacuum step of a blank, which is the same stack with a layer of HfO₂, less this stack's.", "check_against_measurements": "This method missed its check: for six elements, differences between mean shifts were 0.32 V off, where 0.25 was allowed and predicting no change gives 0.44. That supports a large change's direction, and not its size. The other quantities are unchecked. No measured shift was compared for Ge.", "limits": "There is no silicon channel, gate metal or fixed charge, and the layer was put at the interface by hand. The potentials have no explicit long-range electrostatics. PET-MAD's energies favour large dipoles more than r²SCAN's do, so it probably exaggerates differences between layers. The slab's free faces can set its gap. The melt's height is fixed by an assumed volume for each oxide, which the added thickness mostly repeats.", "note": "This is one small glass. Its step scatters from glass to glass by 0.6 to 1.2 V, depending on the layer, so only the mean of many is a prediction. A state's shares are as the DFT code divides it among the atoms, and another division would give other shares.", "zero_of_the_shifts": "The blank only adds HfO₂ to HfO₂, which should shift nothing, yet its vacuum step lies 0.26 ± 0.05 V from that of the stack with no layer, for an unknown cause. So the zero of these shifts is unsure by about that much, and those from the blank were mostly more negative than the measured ones.", "threshold_shift_of_all_cells_V": {"mean": 0.011, "standard_error": 0.078, "cells": 122, "mean_from_the_stack_with_no_layer": 0.277}, "r2SCAN": {"vacuum_step_hafnia_less_silica_eV": -2.408, "slab_gap_eV": 1.364, "highest_filled_state_shares": {"O": 0.96, "Si": 0.03, "Hf": 0.0, "Ge": 0.01}, "lowest_empty_state_shares": {"O": 0.51, "Si": 0.01, "Hf": 0.23, "Ge": 0.25}, "threshold_shift_V": 1.458, "largest_force_left_eV_per_angstrom": 0.081, "dopants": {"Ge": {"effective_coordination_number": 3.8, "oxygen_bond_angstrom": 1.765, "share_of_its_oxygens_on_Si": 0.52, "share_of_its_oxygens_on_Hf": 0.44}}, "Si_O_Si_bridges": 40, "oxygens_on_one_Si": 17, "O_O_bonds": 1}, "structure_from_the_learned_potentials": {"cell_angstrom": [10.5, 10.5, 29.0], "elements": "O O O O Si O O Si O O O Si O O Si O O Si O O O O O O O O O O Si O Si O Si O O Si O Si O O O O Si O Si O O Si O O Si Si Si O O Si O O O O O Si Si O Si Si O Si Si Si O O O O O O O O O O Hf Hf Hf Hf Hf O Hf O O Hf Hf O O O O O O O O Hf O O O Hf Hf O Hf O O Hf Hf O Hf O O Hf O O O O O O Hf O O Hf Hf Hf O O Hf Hf Hf O Hf O O O O O O O O O O O Ge Ge Ge O O O O Ge O O O Ge O Ge O Ge O O O O O Ge", "tags": "010000101011000010001100101101100111011101101010101010001111111000110110212121212221211122121222221122121221111222212111122112112111222211111221111111111111111111111111", "positions_angstrom": [[1.927, 1.31, 7.642], [6.574, 6.823, 12.04], [3.949, 4.829, 5.871], [0.362, 1.265, 5.521], [1.901, 1.433, 6.009], [4.692, 8.739, 5.387], [8.613, 5.14, 11.639], [2.369, 4.428, 6.001], [9.919, 0.3, 11.806], [0.579, 6.617, 7.445], [0.382, 6.46, 11.52], [1.788, 5.783, 11.98], [9.398, 4.539, 7.222], [5.057, 4.369, 8.072], [8.849, 8.543, 6.067], [2.846, 0.21, 5.495], [1.494, 9.43, 11.983], [0.757, 1.27, 8.759], [10.086, 7.746, 5.346], [2.122, 8.178, 5.866], [7.921, 1.488, 10.418], [7.099, 0.254, 17.083], [7.41, 8.107, 5.434], [7.438, 3.297, 8.447], [5.123, 2.432, 9.744], [5.612, 6.641, 6.681], [4.755, 7.792, 9.416], [2.288, 8.179, 9.901], [5.364, 5.053, 6.641], [9.756, 2.894, 12.382], [0.768, 2.994, 12.973], [6.166, 9.104, 7.505], [8.04, 3.655, 6.97], [6.308, 4.669, 10.502], [10.43, 5.041, 9.53], [8.794, 8.452, 9.261], [9.86, 1.13, 7.954], [0.8, 0.222, 12.657], [5.766, 8.812, 14.087], [0.221, 2.357, 9.873], [2.357, 2.89, 5.448], [7.736, 9.516, 9.833], [7.015, 5.262, 11.824], [6.804, 4.389, 6.16], [9.627, 5.925, 10.632], [1.598, 4.3, 7.457], [4.078, 8.168, 11.914], [5.981, 8.136, 6.197], [6.492, 10.191, 12.006], [1.528, 5.65, 5.246], [6.717, 10.077, 13.572], [9.491, 1.085, 6.367], [6.032, 3.697, 9.214], [8.904, 10.156, 5.915], [3.611, 9.394, 7.693], [0.962, 7.053, 5.928], [5.672, 1.796, 10.92], [10.276, 8.784, 9.803], [8.618, 6.953, 9.905], [1.44, 0.168, 9.706], [1.582, 4.226, 12.343], [6.714, 0.298, 10.484], [3.594, 7.487, 10.5], [8.875, 8.168, 7.641], [4.966, 9.235, 8.584], [0.256, 5.11, 7.96], [3.048, 5.989, 10.944], [5.447, 4.786, 14.401], [3.306, 9.262, 6.093], [1.196, 9.24, 10.369], [5.398, 10.387, 9.565], [8.444, 2.309, 6.147], [2.624, 6.511, 23.692], [2.67, 0.177, 20.133], [2.62, 1.262, 23.695], [4.731, 6.306, 14.115], [6.122, 8.951, 23.75], [7.924, 5.742, 18.076], [4.369, 1.301, 21.74], [2.52, 7.844, 19.395], [9.622, 5.14, 22.22], [4.372, 2.554, 23.324], [0.873, 7.803, 23.322], [9.332, 4.231, 18.412], [7.871, 7.804, 23.322], [10.429, 2.465, 17.648], [0.919, 6.636, 19.644], [9.9, 0.039, 19.74], [7.871, 1.304, 21.74], [0.872, 2.553, 23.323], [1.064, 1.067, 19.362], [2.622, 8.952, 23.754], [1.38, 10.314, 17.764], [0.873, 4.025, 21.934], [0.868, 1.303, 21.738], [2.622, 3.703, 23.752], [9.62, 6.508, 23.692], [7.869, 6.554, 21.737], [0.927, 5.008, 18.249], [3.045, 9.918, 16.701], [6.12, 6.51, 23.692], [9.622, 3.699, 23.745], [10.286, 7.948, 14.056], [2.624, 10.39, 22.225], [9.822, 9.118, 18.273], [6.122, 1.261, 23.695], [6.122, 5.14, 22.221], [7.702, 3.161, 18.337], [9.618, 5.213, 20.102], [7.765, 6.978, 19.684], [4.243, 1.471, 19.679], [7.871, 9.277, 21.934], [6.122, 10.39, 22.224], [9.622, 8.948, 23.746], [6.122, 3.702, 23.749], [6.236, 4.445, 18.101], [4.37, 6.551, 21.735], [5.757, 5.217, 15.978], [5.902, 8.011, 19.684], [2.341, 2.632, 19.42], [4.482, 5.83, 18.061], [4.372, 4.025, 21.935], [4.371, 7.802, 23.322], [9.811, 4.676, 16.348], [4.305, 0.365, 17.966], [7.872, 2.554, 23.323], [6.066, 9.642, 18.357], [4.185, 6.758, 16.202], [4.372, 9.275, 21.936], [2.717, 5.373, 20.093], [2.924, 4.205, 18.3], [4.216, 6.935, 19.759], [9.623, 10.39, 22.222], [0.876, 9.276, 21.936], [2.622, 5.14, 22.222], [7.871, 4.026, 21.933], [7.878, 8.621, 18.38], [2.595, 5.622, 16.549], [5.897, 0.261, 19.994], [0.361, 7.357, 17.666], [4.627, 8.475, 17.166], [9.622, 1.258, 23.695], [0.871, 6.551, 21.738], [9.725, 7.774, 19.878], [6.353, 0.919, 14.41], [3.572, 0.751, 15.333], [9.696, 9.454, 14.713], [9.485, 1.803, 11.012], [10.099, 2.907, 15.95], [6.57, 4.568, 13.266], [6.206, 5.422, 19.995], [9.542, 9.598, 16.388], [8.587, 2.213, 15.415], [0.756, 5.957, 16.562], [5.779, 2.62, 16.384], [4.361, 3.58, 14.328], [4.758, 3.299, 18.915], [5.31, 7.585, 12.94], [0.698, 3.096, 14.62], [4.135, 2.38, 15.619], [2.988, 2.993, 16.736], [1.27, 7.252, 14.63], [0.483, 0.049, 14.247], [2.639, 8.175, 15.507], [8.231, 9.682, 13.873], [2.189, 6.545, 13.356], [1.588, 1.64, 12.59], [7.07, 1.488, 15.919]]}, "structure_after_r2SCAN": {"cell_angstrom": [10.5, 10.5, 29.0], "elements": "O O O O Si O O Si O O O Si O O Si O O Si O O O O O O O O O O Si O Si O Si O O Si O Si O O O O Si O Si O O Si O O Si Si Si O O Si O O O O O Si Si O Si Si O Si Si Si O O O O O O O O O O Hf Hf Hf Hf Hf O Hf O O Hf Hf O O O O O O O O Hf O O O Hf Hf O Hf O O Hf Hf O Hf O O Hf O O O O O O Hf O O Hf Hf Hf O O Hf Hf Hf O Hf O O O O O O O O O O O Ge Ge Ge O O O O Ge O O O Ge O Ge O Ge O O O O O Ge", "tags": "010000101011000010001100101101100111011101101010101010001111111000110110212121212221211122121222221122121221111222212111122112112111222211111221111111111111111111111111", "positions_angstrom": [[1.927, 1.31, 7.642], [6.616, 6.788, 11.99], [3.949, 4.829, 5.871], [0.362, 1.265, 5.521], [1.901, 1.433, 6.009], [4.692, 8.739, 5.387], [8.634, 5.097, 11.565], [2.369, 4.428, 6.001], [9.984, 0.342, 11.883], [0.579, 6.617, 7.445], [0.399, 6.421, 11.547], [1.831, 5.763, 11.948], [9.398, 4.539, 7.222], [5.057, 4.369, 8.072], [8.849, 8.543, 6.067], [2.846, 0.21, 5.495], [1.528, 9.399, 11.956], [0.757, 1.27, 8.759], [10.086, 7.746, 5.346], [2.122, 8.178, 5.866], [8.028, 1.501, 10.404], [7.247, 0.187, 17.083], [7.41, 8.107, 5.434], [7.438, 3.297, 8.447], [5.162, 2.36, 9.676], [5.612, 6.641, 6.681], [4.748, 7.758, 9.364], [2.271, 8.151, 9.873], [5.364, 5.053, 6.641], [9.901, 2.917, 12.409], [0.923, 2.962, 12.965], [6.166, 9.104, 7.505], [8.04, 3.655, 6.97], [6.276, 4.631, 10.486], [10.44, 5.07, 9.525], [8.784, 8.501, 9.249], [9.86, 1.13, 7.954], [0.901, 0.208, 12.652], [5.821, 8.776, 14.015], [0.288, 2.373, 9.881], [2.357, 2.89, 5.448], [7.744, 9.594, 9.76], [7.044, 5.223, 11.756], [6.804, 4.389, 6.16], [9.638, 5.954, 10.616], [1.598, 4.3, 7.457], [4.098, 8.133, 11.868], [5.981, 8.136, 6.197], [6.612, 10.224, 11.994], [1.528, 5.65, 5.246], [6.795, 10.042, 13.543], [9.491, 1.085, 6.367], [6.021, 3.659, 9.194], [8.904, 10.156, 5.915], [3.611, 9.394, 7.693], [0.962, 7.053, 5.928], [5.745, 1.799, 10.905], [10.269, 8.826, 9.808], [8.627, 7.014, 9.943], [1.451, 0.168, 9.703], [1.722, 4.213, 12.368], [6.734, 0.369, 10.469], [3.595, 7.467, 10.445], [8.875, 8.168, 7.641], [4.966, 9.235, 8.584], [0.256, 5.11, 7.96], [3.064, 5.97, 10.894], [5.541, 4.733, 14.329], [3.306, 9.262, 6.093], [1.202, 9.235, 10.342], [5.384, 10.332, 9.629], [8.444, 2.309, 6.147], [2.765, 6.4, 23.633], [2.813, 0.073, 20.082], [2.761, 1.151, 23.636], [4.81, 6.252, 14.065], [6.262, 8.84, 23.691], [8.046, 5.624, 18.021], [4.51, 1.19, 21.681], [2.664, 7.712, 19.36], [9.763, 5.029, 22.161], [4.513, 2.444, 23.265], [1.014, 7.692, 23.263], [9.444, 4.124, 18.356], [8.012, 7.693, 23.263], [10.577, 2.365, 17.612], [1.054, 6.525, 19.585], [10.052, -0.086, 19.706], [8.012, 1.193, 21.68], [1.013, 2.442, 23.264], [1.207, 0.948, 19.29], [2.763, 8.841, 23.695], [1.542, 10.21, 17.715], [1.014, 3.914, 21.875], [1.009, 1.192, 21.679], [2.763, 3.592, 23.693], [9.762, 6.397, 23.633], [8.01, 6.443, 21.678], [1.061, 4.911, 18.196], [3.19, 9.838, 16.632], [6.261, 6.399, 23.633], [9.763, 3.588, 23.686], [10.364, 7.897, 14.098], [2.765, 10.279, 22.166], [9.928, 9.01, 18.225], [6.262, 1.15, 23.636], [6.263, 5.029, 22.162], [7.826, 3.048, 18.273], [9.772, 5.07, 20.051], [7.88, 6.869, 19.621], [4.378, 1.363, 19.621], [8.012, 9.166, 21.875], [6.263, 10.279, 22.165], [9.763, 8.837, 23.686], [6.263, 3.591, 23.69], [6.348, 4.312, 18.0], [4.511, 6.44, 21.676], [5.864, 5.141, 15.907], [6.029, 7.91, 19.639], [2.479, 2.51, 19.34], [4.601, 5.704, 17.984], [4.512, 3.914, 21.876], [4.512, 7.691, 23.263], [9.959, 4.574, 16.304], [4.441, 0.27, 17.911], [8.013, 2.444, 23.264], [6.19, 9.539, 18.297], [4.277, 6.668, 16.138], [4.513, 9.164, 21.876], [2.854, 5.249, 20.042], [3.046, 4.088, 18.228], [4.369, 6.793, 19.691], [9.764, 10.279, 22.163], [1.017, 9.165, 21.877], [2.763, 5.029, 22.163], [8.012, 3.915, 21.874], [7.997, 8.495, 18.318], [2.702, 5.507, 16.469], [6.03, 0.147, 19.941], [0.473, 7.253, 17.617], [4.751, 8.374, 17.112], [9.763, 1.147, 23.636], [1.012, 6.44, 21.679], [9.846, 7.646, 19.828], [6.443, 0.864, 14.427], [3.716, 0.662, 15.271], [9.795, 9.433, 14.692], [9.562, 1.828, 11.038], [10.259, 2.796, 15.91], [6.667, 4.528, 13.214], [6.318, 5.325, 19.937], [9.68, 9.578, 16.376], [8.731, 2.135, 15.386], [0.869, 5.842, 16.518], [5.92, 2.552, 16.365], [4.48, 3.506, 14.274], [4.892, 3.201, 18.879], [5.351, 7.555, 12.867], [0.891, 3.023, 14.626], [4.302, 2.286, 15.537], [3.169, 2.89, 16.68], [1.347, 7.173, 14.626], [0.616, -0.002, 14.252], [2.726, 8.078, 15.488], [8.287, 9.609, 13.929], [2.258, 6.546, 13.313], [1.728, 1.601, 12.583], [7.218, 1.414, 15.907]]}, "run_times": ["melt and quench of 2 cells with the learned potential PET-MAD, 64 runs (168 atoms): 2,081 to 5,471 s each on 4 vCPUs (AMD EPYC, Intel Xeon).", "r²SCAN relaxation, 127 runs (168 atoms): 105 to 749 s each on 16 vCPUs (AMD EPYC, Intel Xeon).", "HSE06 single point, 4 runs (168 atoms): 431 to 1,491 s each on 16 vCPUs (AMD EPYC, Intel Xeon)."]}